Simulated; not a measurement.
{"formula": "TaRuSb", "space_group": "F-43m", "property": "point defect", "of": {"defect": "Te on Sb's site"}, "method": {"name": "r²SCAN supercell at one k-point, searched from several starting structures in PBEsol, corrected for its size, and set against HSE06's band edges", "program": "VASP 6.6.1, with our DFT code for the band edges and the permittivity, and pydefect 0.10.1 for the correction", "known_error": "Twenty donors' levels were 0.15 eV from measured ones on average, but the seven deeper than 0.1 eV were 0.4 off and the worst 1.4; formation energies were 0.5 eV off for Schottky and Frenkel pairs, nearly all in halides, and a like calculation of neutral oxygen vacancies was 0.8 eV off."}, "notes": ["Charges from +1 to −1 were calculated, in a supercell of 48 atoms whose images lie 10.7 Å apart. There, at one mean-value k-point, away from Γ, VASP relaxed eight defect structures with PBEsol, and then, with r²SCAN, the best at each charge that the defect held. A relaxation stops, often at its first step in the second functional, once it is predicted to gain under 4 meV more in the first or 8 meV in the second, and that gain is counted. One that runs out of steps may have up to 50 meV left. The size correction (after Kumagai and Oba) uses a static permittivity of 30.", "Only the nearest neighbours are listed, so longer bonds may be left out."], "caution": "Some of these results are doubtful; see the notes after them.", "values": {"host_band_gap_eV": 1.29, "stable_charges": [1, 0], "further_charges_may_be_stable": true, "transition_levels": [{"charges": "+1/0", "above_valence_band_eV": 1.29, "below_conduction_band_eV": 0.01, "kind": "shallow donor"}], "formation_energy_with_fermi_level_at_valence_band_top_eV": {"+1": -0.46, "0": 0.83}, "formation_energy_with_fermi_level_in_mid_gap_eV": 0.19, "growth_for_these_energies": {"favours_the_defect": "most", "chemical_potentials_from_elements_at_0_K_eV": {"Te": -0.41, "Sb": -0.54}, "in_equilibrium_with": ["solid TaRu from our own calculations", "solid RuTe₂ from the Materials Project", "solid Ta₂RuTe₄ (structure by analogy)"]}}, "structure": {"cell": {"a": 6.153}, "sites": [["Ta", "4a", 0, 0, 0], ["Ru", "4c", 0.25, 0.25, 0.25], ["Sb", "4b", 0.5, 0.5, 0.5]], "relaxed_in": "r²SCAN", "starting_structure": "a calculated one from the Materials Project"}, "ground_state": {"method": "r²SCAN", "program": "our DFT code", "energy_above_hull_meV_per_atom": 0, "magnetic_order": "none"}, "notes_on_the_results": {"notes": ["Aligned by the mean electrostatic potential, HSE06's valence-band top lies 0.28 eV below r²SCAN's, and its conduction-band bottom 0.16 eV above r²SCAN's, whose gap is 0.86 eV with the supercell's settings. These values leave out spin–orbit coupling, which narrows the ground state's gap by 0.03 eV. Unless it is said below, a deep level stays put while those edges move, so its depth changes by that edge's shift.", "The level (+1/0) is shallow: no deeper state of its electron was found by a search that began in PBEsol, and a hydrogen-like model with a calculated band mass of 0.33 free-electron masses binds it by under 0.01 eV.", "At a charge of +1, it has 4 Ru at 2.64 Å and 6 Ta at 3.10 Å, where Sb had 4 Ru at 2.66 Å and 6 Ta at 3.08 Å.", "This method can miss carriers that trap themselves on low-spin Co in its oxides, so it may miss one on Ru here, and a shallow level may in truth be deep. At a charge of −1 the extra electrons spread widely from each of the search's usual starting structures that settled in PBEsol, whose conduction band lies too low. So four distorted starting structures were relaxed again at a k-point where that band lies 0.77 eV higher. None gave a settled structure with those electrons localised in the gap. A DX centre isn't ruled out.", "With the Fermi level less than 0.46 eV above the valence-band top its energy is below zero, so it would form until it had pushed the Fermi level back.", "The remaining notes are on the crystal's structure and ground state.", "Without spin–orbit coupling, a narrow gap in r²SCAN of a compound of Sb, Te, Hg or Tl can be too wide as well as too narrow."]}, "run_times": {"this_property": ["Our DFT code, r²SCAN single point (3 atoms, 6×6×6 k-mesh): 5 s on 4 vCPUs (AMD EPYC).", "Our DFT code, HSE06 single point with band energies (3 atoms, 6×6×6 k-mesh, bands at 3 k-points): 19 s on 16 vCPUs (AMD EPYC).", "Our DFT code, r²SCAN single point with band energies (3 atoms, 7×7×7 k-mesh, bands at 4 k-points): 5 s on 4 vCPUs (AMD EPYC).", "Our DFT code, r²SCAN DFPT Γ-point phonons, permittivity and Born charges with their ground state (3 atoms, 6×6×6 k-mesh, further k-points of its own for the field's response): 13 s on 4 vCPUs (AMD EPYC).", "pydefect, finite-size charge corrections, 7 runs: 2 to 3 s each on 4 vCPUs (Intel Xeon), summing to 16 s.", "Its runs, timed or not, include those on the perfect crystal, and any on an element, but not those behind its hull of competing phases."]}}